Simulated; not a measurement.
{"formula": "NdFeGe2", "space_group": "P-1", "property": "magnetic moments under pressure", "method": {"name": "r²SCAN, from cells of slightly less and more volume with the shape and atoms relaxed, at 0 K", "program": "our DFT code", "known_error": "In our tests of r²SCAN on three strongly magnetic metals, the net moment's fall with pressure was within 12% of the measured one in two of them, but three times too small in YFe₂, and in 29 crystals whose d ln m/d ln V was 1 or more, another meta-GGA found no magnetic order in half, and typically differed by a factor of two in the rest; none of those tests used our PAW files with 4f in the core."}, "notes": ["The remaining notes are on the crystal's structure and ground state.", "Nd is calculated as trivalent, with its 4f electrons held in the core, so their moment and levels are left out. Its PAW file is pslibrary's, regenerated with an added f projector that was set by agreement with VASP.", "r²SCAN puts the magnetic metals Cr, Fe and Co too low in energy beside many of their compounds, so one that has been made can seem unstable, most of all where that element is among its competing phases.", "r²SCAN can give a metal moments that are too large, or that the real one lacks, and can choose the wrong order."], "caution": "The crystal's structure or ground state is in some doubt; see the notes after the results.", "structure": {"cell": {"a": 4.273, "b": 4.418, "c": 8.465, "alpha": 104.19, "beta": 90.04, "gamma": 90.24}, "sites": [["Nd", "2i", 0.2471, 0.1197, 0.2103], ["Fe", "2i", 0.2321, 0.3699, 0.622], ["Ge", "2i", 0.248, 0.445, 0.9075], ["Ge", "2i", 0.2633, 0.7961, 0.5]], "relaxed_in": "r²SCAN", "starting_structure": "a calculated one from the Materials Project"}, "values": {"log_moment_slope_with_log_volume": 1.98, "hydrostatic_bulk_modulus_GPa": 83.9}, "ground_state": {"method": "r²SCAN", "program": "our DFT code", "energy_above_hull_meV_per_atom": 52, "magnetic_order_without_4f_moments": "antiferromagnetic"}, "notes_on_the_results": {"notes": ["With 2% less and more volume (steps of 0.02 in ln V), and the shape and atoms relaxed, in the same magnetic order, the pressure changes by +1.73 and −1.63 GPa, which is a bulk modulus of 83.9 GPa. Each 1% of volume changes a by 0.37%, b by 0.19% and c by 0.43%, and the angles too.", "The integral of the spin density's size, which is 0.69 μB per atom, changes by −4.26% when squeezed and by +3.66% when stretched, so d ln m/d ln V is 1.98.", "The remaining notes are on the crystal's structure and ground state.", "The crystal's relaxation began in space group Cmcm with 8 atoms in the primitive cell, and didn't keep that symmetry.", "Against the structure on which the magnetic orders were first compared, the lowest one's relaxation strains the crystal by up to 2.0% and shifts atoms by up to 0.27 Å."]}, "run_times": {"this_property": ["Our DFT code, r²SCAN relaxation in a fixed cell, 11 runs (16 atoms, 320 k-points, spin-polarised): from 98 s (3 steps) to 3.5 min (7 steps) on 16 vCPUs, summing to 26 min."]}}